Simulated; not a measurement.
{"formula": "BaZnAs", "space_group": "C2/m", "property": "plasma frequency and Fermi velocity", "method": {"name": "r²SCAN+rVV10", "program": "The DFT code and BoltzTraP2 26.3.1", "known_error": "In our tests on 28 metals, its plasma frequencies missed the measured ones by 13% in the median and were mostly too high, most of all in the magnets Fe and FeSn, at 1.7 and 2.6 times the measured."}, "notes": ["BoltzTraP2 interpolated the bands from 896 irreducible k-points. The sums over the Fermi surface are at 300 K, without spin–orbit coupling. The plasma frequency is Drude's, unscreened. All electrons are taken to have one mean free path λ, which isn't calculated. Correlations that make electrons heavier are left out."], "caution": "Some of these results are doubtful; see the notes after them.", "values": {"plasma_frequency_eV": 0.46, "rms_fermi_velocity_1e5_m_per_s": 2.18, "resistivity_times_mean_free_path_1e-16_ohm_m2": 550, "lowest_plasma_frequency_eV": 0.3, "highest_plasma_frequency_eV": 0.58, "resistivity_times_mean_free_path_along_best_axis_1e-16_ohm_m2": 377, "resistivity_times_mean_free_path_along_worst_axis_1e-16_ohm_m2": null}, "structure": {"cell": {"a": 11.784, "b": 4.312, "c": 6.832, "beta": 92.31}, "sites": [["Ba", "4i", 0.1364, 0, 0.266], ["Zn", "4i", 0.4186, 0, 0.1184], ["As", "4i", 0.1562, 0, 0.7551]], "relaxed_in": "r²SCAN+rVV10", "starting_structure": "a calculated one from the Alexandria database"}, "ground_state": {"method": "r²SCAN+rVV10", "program": "dft", "energy_above_hull_meV_per_atom": 107, "magnetic_order": "none"}, "notes_on_the_results": {"notes": ["The plasma frequency is 0.58 eV along [10−1], 0.46 along b and 0.30 at 29° from the normal to the ab plane, with a root mean square of 0.46. On their own k-mesh, these sums have 0.049 states per eV and atom at the Fermi level.", "The resistivity times λ is 377 × 10⁻¹⁶ Ω m² along [10−1], 522 along b and 1100 at 29° from the normal to the ab plane, with a harmonic mean of 550. A product of over 999 isn't given as a value, since it is only rough, and the k-mesh's noise can make it far too low.", "In this method it has few carriers, whose number rests on a slight overlap of the bands, so these figures are only rough.", "The remaining notes are on the crystal's structure and ground state.", "The ground state's bands, in r²SCAN+rVV10, touch or overlap only slightly, and that functional can close a real gap."]}, "run_times": {"this_property": ["r²SCAN+rVV10 single point with band energies, 5 runs (6 atoms, 288 k-points): from 8 s (bands at 353 k-points) to 14 s (bands at 896 k-points) on 16 vCPUs (AMD EPYC), summing to 52 s.", "BoltzTraP2, band interpolation and Boltzmann transport, 3 runs (6 atoms, 2 bands): from 2 s (137 irreducible k-points) to 4 s (896 irreducible k-points) on 4 vCPUs (AMD EPYC), summing to 8 s.", "Together these used 14 vCPU-minutes."]}}